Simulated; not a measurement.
{"formula": "Pd6Ag5Sb", "space_group": "Immm", "property": "plasma frequency and Fermi velocity", "method": {"name": "r²SCAN", "program": "The DFT code and BoltzTraP2 26.3.1", "known_error": "In our tests on 28 metals, its plasma frequencies missed the measured ones by 13% in the median and were mostly too high, most of all in the magnets Fe and FeSn, at 1.7 and 2.6 times the measured."}, "notes": ["BoltzTraP2 interpolated the bands from 1272 irreducible k-points. The sums over the Fermi surface are at 300 K, without spin–orbit coupling. The plasma frequency is Drude's, unscreened. All electrons are taken to have one mean free path λ, which isn't calculated. Correlations that make electrons heavier are left out."], "values": {"plasma_frequency_eV": 4.95, "rms_fermi_velocity_1e5_m_per_s": 7.68, "resistivity_times_mean_free_path_1e-16_ohm_m2": 16.1, "lowest_plasma_frequency_eV": 4.55, "highest_plasma_frequency_eV": 5.64, "resistivity_times_mean_free_path_along_best_axis_1e-16_ohm_m2": 12.8, "resistivity_times_mean_free_path_along_worst_axis_1e-16_ohm_m2": 19.0}, "structure": {"cell": {"a": 4.306, "b": 7.183, "c": 12.705}, "sites": [["Pd", "4g", 0, 0.2744, 0], ["Pd", "8l", 0, 0.2357, 0.3393], ["Ag", "2b", 0, 0.5, 0.5], ["Ag", "4i", 0, 0, 0.1594], ["Ag", "4j", 0.5, 0, 0.3142], ["Sb", "2c", 0.5, 0.5, 0]], "relaxed_in": "r²SCAN", "starting_structure": "a calculated one from the Alexandria database"}, "ground_state": {"method": "r²SCAN", "program": "dft", "energy_above_hull_meV_per_atom": 0, "magnetic_order": "none"}, "notes_on_the_results": {"notes": ["The plasma frequency is 5.64 eV along b, 4.58 along a and 4.55 along c, with a root mean square of 4.95. On their own k-mesh, these sums have 0.26 states per eV and atom at the Fermi level.", "The resistivity times λ is 12.8 × 10⁻¹⁶ Ω m² along b, 17.8 along a and 19.0 along c, with a harmonic mean of 16.1."]}, "run_times": {"this_property": ["r²SCAN single point with band energies, 8 runs (12 atoms, 243 k-points): from 12 s (bands at 77 k-points) to 47 s (bands at 636 k-points) on 16 vCPUs, summing to 3.6 min.", "BoltzTraP2, band interpolation and Boltzmann transport, 4 runs (12 atoms): from 7 s (4 bands, 77 irreducible k-points) to 16 s (5 bands, 1,272 irreducible k-points) on 4 vCPUs (AMD EPYC), summing to 43 s.", "Together these used 60 vCPU-minutes."]}}